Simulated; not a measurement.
{"formula": "CoInZrSe3", "space_group": "Cmcm", "property": "band gap", "method": {"name": "HSE06, without phonons or spin–orbit coupling", "program": "dft", "known_error": "In our tests on 44 magnetic insulators of 3d metals, HSE06 missed the measured gap, mostly an edge of absorption, by 0.7 eV on average, and was usually too wide."}, "notes": ["Whether the gap is direct is judged in the zone of the magnetic cell, which is twice as large as the crystal's primitive cell and folds its bands.", "HSE06 can open a false gap in a magnetic chalcogenide, pnictide or intermetallic compound of V, Cr, Fe, Co or Ni that is really a metal, or make a real gap far too wide: in one of our tests three times the measured one.", "HSE06 with spin–orbit coupling isn't set up here for magnets.", "Spin–orbit coupling, which is left out, may change this gap.", "The remaining notes are on the crystal's structure and ground state.", "r²SCAN's large moments can open a gap in a chalcogenide or pnictide of Fe, Co or Ni that is really a metal, as FeSe is, though a real gap may also be over twice as wide.", "r²SCAN can choose the wrong magnetic order, or give one to a crystal that really has none.", "r²SCAN puts the magnetic metals Cr, Fe and Co too low in energy beside many of their compounds, so this crystal's energy above the hull may be too high."], "structure": {"cell": {"a": 3.798, "b": 14.534, "c": 10.143}, "sites": [["Co", "4c", 0, 0.4581, 0.25], ["In", "4c", 0, 0.7427, 0.25], ["Zr", "4a", 0, 0, 0], ["Se", "4c", 0, 0.0656, 0.25], ["Se", "8f", 0, 0.3705, 0.0513]], "relaxed_in": "r²SCAN", "starting_structure": "a calculated one from the Open Quantum Materials Database"}, "values": {"band_gap_eV": 0.72, "gap_type": "indirect", "least_direct_gap_eV": 0.83, "band_gap_with_spin_orbit_eV": null}, "ground_state": {"method": "r²SCAN", "program": "dft", "energy_above_hull_meV_per_atom": 105, "band_gap_eV": 0.29, "magnetic_order": "antiferromagnetic"}, "run_times": {"this_property": ["HSE06 single point with band energies, 5 runs (24 atoms, 12 k-points, spin-polarised): from 93 s (bands at 6 k-points) to 2.7 min (bands at 11 k-points) on 32 vCPUs (Intel Xeon), summing to 11 min.", "PBEsol+U single point, 2 runs (24 atoms, 6 k-points, spin-polarised): 19 to 20 s each on 4 vCPUs (Intel Xeon).", "PBEsol+U search for the lowest filling of the orbitals (24 atoms, 6 k-points, spin-polarised, light settings): 2.5 min on 4 vCPUs (Intel Xeon).", "Together these used 5.8 vCPU-hours."]}}